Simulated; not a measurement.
{"material": "amorphous SiO₂/largely crystalline HfO₂ with an oxide layer of 50% Ga and 50% Sn", "family": "dipole layers between amorphous silica and largely crystalline hafnia", "design": {"dopant": "Sn", "codopant": "Ga", "share": 50}, "added_cations_1e14_per_cm2": {"Ga": 3.63, "Sn": 3.63}, "method": "Learned potentials made this structure. NEP89 quenched the two films, and PET-MAD relaxed them, and then, with every mass set to 25 u, melted the middle of the stack at 5000 K, held it at 3200 K for 4.5 ps, cooled it to 1400 K in 9 ps and then to 100 K, and relaxed it. r²SCAN at 500 eV (PAW, Γ point, dipole correction) then relaxed it for up to 12 steps, towards 0.12 eV/Å. Atoms tagged 0 stayed where the potentials put them, and those tagged 2 moved as one body. The undoped stacks' and crystalline oxides' values were calculated beforehand in the DFT code, with the same PAW files. A threshold shift is the vacuum step of a blank, which is the same stack with a layer of HfO₂, less this stack's.", "check_against_measurements": "This method missed its check: for six elements, differences between mean shifts were 0.32 V off, where 0.25 was allowed and predicting no change gives 0.44. That supports a large change's direction, and not its size. The other quantities are unchecked. No measured shift was compared for Ga. No measured shift was compared for Sn.", "limits": "There is no silicon channel, gate metal or fixed charge, and the layer was put at the interface by hand. The potentials have no explicit long-range electrostatics. PET-MAD's energies favour large dipoles more than r²SCAN's do, so it probably exaggerates differences between layers. The slab's free faces can set its gap. The melt's height is fixed by an assumed volume for each oxide, which the added thickness mostly repeats.", "note": "This is one small glass. Its step scatters from glass to glass by 0.6 to 1.2 V, depending on the layer, so only the mean of many is a prediction. A state's shares are as the DFT code divides it among the atoms, and another division would give other shares.", "zero_of_the_shifts": "The blank only adds HfO₂ to HfO₂, which should shift nothing, yet its vacuum step lies 0.26 ± 0.05 V from that of the stack with no layer, for an unknown cause. So the zero of these shifts is unsure by about that much, and those from the blank were mostly more negative than the measured ones.", "threshold_shift_of_all_cells_V": {"mean": 0.035, "standard_error": 0.071, "cells": 122, "mean_from_the_stack_with_no_layer": 0.296}, "r2SCAN": {"vacuum_step_hafnia_less_silica_eV": -2.82, "slab_gap_eV": 2.106, "highest_filled_state_shares": {"Si": 0.03, "O": 0.96, "Hf": 0.0, "Sn": 0.0, "Ga": 0.0}, "lowest_empty_state_shares": {"Si": 0.02, "O": 0.55, "Hf": 0.06, "Sn": 0.31, "Ga": 0.06}, "threshold_shift_V": 1.036, "largest_force_left_eV_per_angstrom": 0.242, "dopants": {"Ga": {"effective_coordination_number": 4.03, "oxygen_bond_angstrom": 1.884, "share_of_its_oxygens_on_Si": 0.28, "share_of_its_oxygens_on_Hf": 0.72}, "Sn": {"effective_coordination_number": 5.22, "oxygen_bond_angstrom": 2.043, "share_of_its_oxygens_on_Si": 0.43, "share_of_its_oxygens_on_Hf": 0.57}}, "Si_O_Si_bridges": 40, "oxygens_on_one_Si": 16, "O_O_bonds": 0}, "structure_from_the_learned_potentials": {"cell_angstrom": [10.5, 10.5, 29.0], "elements": "Si Si Si O O Si O Si O O O O O Si O Si O Si O O O Si O O Si O O O O O Si Si Si O Si Si O Si O O O O Si O Si O O O O O Si Si O O O Si Si O O O Si O O Si O O O O O O O O O O Hf O Hf Hf Hf O O Hf O O O O O O Hf Hf O Hf Hf O O Hf Hf O O Hf Hf Hf O O O Hf O Hf O Hf Hf O O O O O Hf O O Hf O O O O O O O O O O Hf O O O O O Hf O O Hf O O O Hf O O O O O O O Sn Ga Sn Sn Ga O Sn O O O O O Ga O Ga", "tags": "0111111110000101010111011111001000110011111001111100000000010000100101112111222211211221122121221212212121112212111211221111212112112221212222211111111111111111111111", "positions_angstrom": [[6.223, 4.49, 6.581], [5.519, 4.655, 9.42], [6.065, 3.504, 12.201], [2.732, 2.255, 11.817], [8.25, 7.01, 10.342], [2.547, 5.353, 9.818], [1.159, 4.879, 9.161], [9.444, 7.143, 11.383], [9.532, 5.927, 12.495], [4.187, 0.811, 5.93], [7.568, 8.087, 6.032], [6.368, 3.982, 8.109], [7.666, 4.291, 5.833], [7.142, 6.733, 15.673], [9.73, 7.758, 7.513], [4.072, 1.364, 11.938], [4.166, 2.169, 8.125], [9.492, 1.278, 14.794], [9.373, 4.705, 7.768], [5.436, 4.784, 13.036], [3.811, 0.028, 12.78], [2.957, 9.163, 12.756], [4.89, 8.663, 6.386], [3.993, 7.969, 13.217], [9.214, 7.051, 13.666], [5.914, 6.112, 10.109], [6.605, 9.065, 10.544], [7.634, 3.406, 12.451], [3.679, 10.112, 8.224], [10.27, 10.38, 7.241], [7.292, 10.322, 9.618], [9.988, 9.17, 8.255], [6.169, 7.696, 6.841], [6.127, 0.39, 8.406], [6.76, 7.514, 9.963], [1.883, 3.564, 12.256], [9.416, 6.224, 5.484], [9.2, 7.764, 5.979], [9.551, 3.33, 9.991], [2.442, 4.844, 11.391], [7.456, 8.004, 16.555], [0.306, 7.316, 10.6], [1.586, 8.137, 10.081], [8.571, 9.499, 8.932], [10.389, 3.931, 8.78], [5.846, 5.943, 18.19], [7.882, 1.006, 10.546], [5.718, 3.603, 10.624], [2.642, 6.979, 9.668], [8.689, 2.621, 15.352], [9.216, 4.729, 6.137], [3.746, 9.859, 6.604], [6.428, 7.874, 8.465], [5.076, 3.48, 5.976], [2.205, 9.547, 6.064], [0.645, 10.102, 5.908], [0.906, 2.618, 6.238], [0.977, 9.071, 8.875], [0.717, 1.18, 5.436], [3.906, 4.791, 9.122], [3.995, 2.358, 6.504], [5.842, 6.102, 6.543], [2.51, 2.918, 6.112], [4.596, 0.791, 8.887], [4.468, 0.894, 10.46], [0.59, 2.769, 7.858], [10.373, 3.712, 5.562], [2.257, 8.967, 11.312], [10.183, 8.895, 5.213], [2.476, 3.941, 13.819], [5.236, 2.184, 12.704], [7.909, 5.37, 16.346], [9.625, 4.587, 21.965], [3.73, 9.21, 16.156], [8.061, 9.88, 17.283], [6.22, 0.015, 16.305], [0.876, 0.452, 22.258], [6.124, 8.36, 23.355], [2.62, 3.114, 23.357], [6.124, 9.834, 21.966], [1.886, 9.345, 13.989], [9.382, 1.883, 19.484], [6.124, 1.862, 21.772], [0.984, 0.606, 20.165], [4.359, 0.663, 20.184], [4.372, 1.817, 23.73], [0.874, 1.822, 23.73], [7.586, 3.337, 19.825], [7.547, 4.724, 18.416], [9.624, 3.116, 23.358], [2.626, 9.837, 21.972], [9.765, 7.298, 19.61], [6.121, 3.112, 23.357], [10.209, 7.003, 14.902], [0.874, 7.07, 23.731], [9.627, 8.365, 23.359], [6.133, 1.829, 19.667], [2.625, 1.864, 21.772], [6.308, 9.195, 18.704], [4.374, 0.45, 22.257], [4.372, 5.699, 22.251], [0.847, 4.499, 18.459], [6.127, 7.11, 21.768], [9.387, 3.759, 17.997], [7.87, 1.817, 23.729], [2.189, 2.952, 15.679], [1.086, 8.766, 16.855], [2.679, 1.791, 19.548], [7.875, 7.067, 23.724], [0.874, 5.704, 22.255], [5.902, 7.409, 19.588], [0.87, 4.264, 23.784], [9.938, 0.522, 18.099], [0.728, 3.001, 19.712], [8.942, 8.757, 18.774], [4.373, 4.258, 23.778], [4.288, 4.484, 18.048], [0.902, 5.794, 20.12], [9.63, 1.866, 21.774], [2.625, 8.363, 23.357], [4.017, 8.326, 18.984], [4.325, 3.289, 19.617], [0.618, 1.498, 15.304], [7.842, 0.731, 20.26], [7.872, 4.26, 23.78], [7.866, 6.242, 19.847], [9.627, 9.837, 21.971], [10.32, 6.326, 17.876], [1.041, 8.374, 19.626], [6.123, 4.584, 21.965], [2.616, 7.094, 19.694], [6.13, 3.562, 17.44], [4.376, 7.065, 23.724], [2.623, 7.114, 21.77], [9.635, 7.116, 21.771], [3.167, 1.325, 15.534], [7.873, 5.699, 22.253], [2.485, 0.237, 18.044], [2.621, 4.586, 21.969], [7.874, 0.449, 22.258], [4.376, 9.507, 23.782], [7.873, 9.509, 23.783], [0.876, 9.512, 23.787], [1.911, 10.285, 15.693], [7.582, 1.392, 18.027], [2.557, 5.822, 18.042], [2.811, 6.579, 15.215], [9.256, 8.286, 12.578], [9.0, 10.466, 15.6], [3.921, 4.102, 16.003], [7.702, 6.823, 14.176], [4.081, 5.178, 14.338], [6.29, 1.796, 16.742], [9.077, 2.326, 11.626], [1.049, 6.826, 16.283], [0.842, 9.935, 18.648], [5.466, 6.567, 15.392], [4.61, 9.955, 17.81], [0.66, 4.556, 16.162], [0.346, 3.219, 12.362], [9.34, 1.12, 13.211], [2.392, 3.174, 17.795], [4.344, 6.054, 20.158], [9.322, 4.131, 16.063], [4.864, 1.434, 17.957], [4.195, 7.922, 15.023]]}, "structure_after_r2SCAN": {"cell_angstrom": [10.5, 10.5, 29.0], "elements": "Si Si Si O O Si O Si O O O O O Si O Si O Si O O O Si O O Si O O O O O Si Si Si O Si Si O Si O O O O Si O Si O O O O O Si Si O O O Si Si O O O Si O O Si O O O O O O O O O O Hf O Hf Hf Hf O O Hf O O O O O O Hf Hf O Hf Hf O O Hf Hf O O Hf Hf Hf O O O Hf O Hf O Hf Hf O O O O O Hf O O Hf O O O O O O O O O O Hf O O O O O Hf O O Hf O O O Hf O O O O O O O Sn Ga Sn Sn Ga O Sn O O O O O Ga O Ga", "tags": "0111111110000101010111011111001000110011111001111100000000010000100101112111222211211221122121221212212121112212111211221111212112112221212222211111111111111111111111", "positions_angstrom": [[6.223, 4.49, 6.581], [5.526, 4.642, 9.428], [5.966, 3.416, 12.195], [2.676, 2.222, 11.562], [8.292, 7.111, 10.301], [2.527, 5.336, 9.851], [1.141, 4.885, 9.176], [9.442, 7.015, 11.384], [9.394, 5.547, 12.151], [4.187, 0.811, 5.93], [7.568, 8.087, 6.032], [6.368, 3.982, 8.109], [7.666, 4.291, 5.833], [6.819, 6.281, 15.398], [9.73, 7.758, 7.513], [3.973, 1.313, 11.877], [4.166, 2.169, 8.125], [9.291, 1.016, 14.545], [9.373, 4.705, 7.768], [5.238, 4.631, 13.045], [3.583, 0.092, 12.831], [2.879, 9.152, 12.724], [4.89, 8.663, 6.386], [3.942, 8.001, 13.179], [8.931, 6.329, 13.507], [5.978, 6.081, 10.124], [6.588, 9.062, 10.54], [7.536, 3.323, 12.475], [3.679, 10.112, 8.224], [10.27, 10.38, 7.241], [7.263, 10.303, 9.583], [9.988, 9.17, 8.255], [6.169, 7.696, 6.841], [6.127, 0.39, 8.406], [6.767, 7.519, 9.957], [1.783, 3.438, 12.138], [9.416, 6.224, 5.484], [9.2, 7.764, 5.979], [9.524, 3.319, 9.962], [2.346, 4.807, 11.421], [7.353, 7.586, 16.106], [0.334, 7.39, 10.757], [1.584, 8.15, 10.081], [8.571, 9.499, 8.932], [10.389, 3.931, 8.78], [5.328, 5.378, 17.956], [7.807, 1.022, 10.48], [5.691, 3.556, 10.61], [2.612, 6.96, 9.705], [8.514, 2.35, 15.093], [9.216, 4.729, 6.137], [3.746, 9.859, 6.604], [6.428, 7.874, 8.465], [5.076, 3.48, 5.976], [2.205, 9.547, 6.064], [0.645, 10.102, 5.908], [0.906, 2.618, 6.238], [0.977, 9.071, 8.875], [0.717, 1.18, 5.436], [3.904, 4.798, 9.179], [3.995, 2.358, 6.504], [5.842, 6.102, 6.543], [2.51, 2.918, 6.112], [4.596, 0.791, 8.887], [4.49, 0.785, 10.466], [0.59, 2.769, 7.858], [10.373, 3.712, 5.562], [2.29, 9.032, 11.235], [10.183, 8.895, 5.213], [2.338, 3.613, 13.739], [5.128, 2.101, 12.688], [7.384, 4.883, 16.163], [9.012, 3.929, 21.733], [3.319, 8.768, 16.256], [7.748, 9.48, 16.783], [6.089, -0.412, 15.754], [0.263, -0.206, 22.026], [5.512, 7.703, 23.123], [2.008, 2.456, 23.125], [5.512, 9.176, 21.734], [1.724, 9.128, 13.892], [8.809, 1.271, 19.253], [5.511, 1.204, 21.54], [0.298, -0.013, 19.959], [3.759, -0.037, 19.917], [3.76, 1.159, 23.498], [0.261, 1.164, 23.498], [7.158, 2.778, 19.656], [7.052, 4.131, 18.159], [9.011, 2.458, 23.126], [2.013, 9.179, 21.74], [9.175, 6.756, 19.319], [5.508, 2.455, 23.125], [9.758, 5.83, 14.831], [0.262, 6.412, 23.499], [9.014, 7.707, 23.127], [5.631, 1.357, 19.41], [2.012, 1.207, 21.54], [5.725, 8.432, 18.354], [3.761, -0.208, 22.025], [3.759, 5.041, 22.019], [0.292, 3.932, 18.229], [5.514, 6.453, 21.536], [8.894, 3.305, 17.732], [7.257, 1.16, 23.496], [1.914, 2.557, 15.522], [0.597, 8.236, 16.589], [2.009, 1.268, 19.388], [7.262, 6.41, 23.492], [0.261, 5.046, 22.022], [5.366, 6.769, 19.364], [0.257, 3.606, 23.552], [9.478, 0.056, 17.775], [0.177, 2.396, 19.486], [8.532, 8.298, 18.471], [3.76, 3.601, 23.546], [3.768, 3.944, 18.058], [0.309, 5.178, 19.902], [9.017, 1.209, 21.542], [2.012, 7.705, 23.125], [3.462, 7.74, 19.153], [3.778, 2.579, 19.533], [0.386, 1.165, 15.133], [7.248, 0.12, 20.02], [7.26, 3.602, 23.548], [7.317, 5.683, 19.585], [9.014, 9.179, 21.738], [9.821, 5.815, 17.63], [0.49, 7.786, 19.421], [5.51, 3.926, 21.733], [1.987, 6.482, 19.512], [5.557, 2.904, 17.517], [3.763, 6.408, 23.492], [2.01, 6.456, 21.538], [9.022, 6.458, 21.539], [2.862, 0.9, 15.565], [7.26, 5.041, 22.021], [1.882, -0.295, 17.941], [2.008, 3.929, 21.737], [7.261, -0.209, 22.025], [3.764, 8.849, 23.55], [7.26, 8.851, 23.551], [0.264, 8.855, 23.555], [1.526, 9.922, 15.642], [7.15, 0.903, 17.787], [1.982, 5.386, 17.77], [2.49, 6.301, 14.976], [9.184, 7.799, 12.837], [8.846, 10.132, 15.263], [3.588, 3.775, 15.973], [7.386, 6.112, 13.898], [3.835, 4.879, 14.335], [5.785, 1.167, 16.503], [8.968, 2.296, 11.542], [0.749, 6.286, 16.128], [0.185, 9.32, 18.428], [5.149, 6.299, 15.268], [3.916, 9.375, 18.081], [0.397, 3.996, 16.075], [0.262, 3.064, 12.309], [9.257, 0.913, 12.957], [1.973, 2.692, 17.712], [3.71, 5.292, 19.864], [9.018, 3.948, 15.72], [4.496, 0.728, 17.74], [3.905, 7.71, 14.95]]}, "run_times": ["melt and quench of 2 cells with the learned potential PET-MAD, 64 runs (166 atoms): 2,485 to 5,979 s each on 4 vCPUs (AMD EPYC, Intel Xeon).", "r²SCAN relaxation, 128 runs (166 atoms): 150 to 1,558 s each on 16 vCPUs (AMD EPYC, Intel Xeon).", "HSE06 single point, 4 runs (166 atoms): 434 to 637 s each on 16 vCPUs (AMD EPYC)."]}